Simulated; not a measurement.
{"formula": "Ti2Ga5", "space_group": "P4/mbm", "property": "magnetic ground state among collinear orders", "method": {"name": "r²SCAN", "program": "dft", "known_error": "On metals with no moment on V to Ni or in an f shell in our tests, it told rightly whether a magnet has a net moment or is an antiferromagnet in 4 of 7, gave moments to 7 of 18 that have no magnetic order, and made weak magnets' moments several times too large. Its competing phases and elements may have used any of our builds. Put on one zero, their energies agreed within 0.13 meV per atom in nine of ten, but about one magnetic run in fifty ended in another state."}, "notes": ["The moments are spins alone, and a site's is that within a sphere whose radius is about 0.4 of its atom's shortest bond."], "caution": "Some of these results are doubtful; see the notes after them.", "structure": {"cell": {"a": 9.098, "c": 2.782}, "sites": [["Ti", "4g", 0.1807, 0.6807, 0], ["Ga", "2c", 0, 0.5, 0.5], ["Ga", "8j", 0.0608, 0.2079, 0.5]], "relaxed_in": "r²SCAN", "starting_structure": "a calculated one, made by putting other elements into a structure from the Materials Project or the Crystallography Open Database and relaxing it with the learned potential PET-OMat"}, "values": {"magnetic_order": "antiferromagnetic", "kind_of_order_is_decided_in_this_method": false, "net_moment_μB_per_formula_unit": 0.0, "site_moments_μB": {"Ti": [0.44, -0.44]}, "list_of_orders": [{"order": "the ground state's order (spins opposed in none of the Ti–Ti pairs at 4.66 Å, all at 4.71 Å and none at 6.66 Å)", "energy_meV_per_magnetic_atom": -1.5}, {"order": "spins opposed in half of the Ti–Ti pairs at 4.66 Å, half at 4.71 Å and half at 6.66 Å", "energy_meV_per_magnetic_atom": -1.2}, {"order": "spins opposed in all of the Ti–Ti pairs at 4.66 Å, half at 4.71 Å and none at 6.66 Å", "energy_meV_per_magnetic_atom": -1.2}, {"order": "parallel spins", "energy_meV_per_magnetic_atom": 0}]}, "ground_state": {"method": "r²SCAN", "program": "dft", "energy_above_hull_meV_per_atom": 22}, "notes_on_the_results": {"notes": ["By their coarse meshes of k-points, the list's energies can be several meV off.", "The magnetic order is undecided, since the lowest states are too close to rank with confidence. One of them has a net moment of 0.4 μB per formula unit, and the values are for another. Spins are parallel out to 4.65 Å, and opposed in all of the Ti–Ti pairs at 4.72 Å and in none at 5.42 Å. The spins form (100) layers 1.3 to 3.3 Å apart, two up and two down. DFT often gives a metal weak moments that the real one lacks, so this one's may not be real.", "This is the lowest state found from 12 collinear starts. The list's distances and energies, per Ti, are from rougher runs with fewer k-points, on the structure relaxed from parallel spins. With the two compared states relaxed and with the full k-points, this state lies 2.4 meV per Ti below parallel spins. The list leaves out further states, from 0.0 up."]}}